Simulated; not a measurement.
{"formula": "Ti2NiPdAu2Al2", "space_group": "P-4m2", "property": "optical response and colour of a metal", "method": {"name": "r²SCAN", "program": "dft", "known_error": "In our tests on 21 metals, its reflectance near 633 nm missed the measured one by 4 percentage points in the median, but by 19 to 28 in copper, TiN and AuAl₂, and in an earlier test by 38 in VN."}, "notes": ["The spectrum is that of independent particles, without local fields or spin–orbit coupling. The free electrons' damping isn't calculated, but taken as 0.1 eV. The transitions between bands are smeared by 0.1 eV, and their lifetimes, which would smooth peaks and dips, are left out.", "A reflectance is a flat surface's at normal incidence, and the colour is that of its mirror reflection in daylight. They and ε are means over polarisations. The film is free-standing and has that mean ε, and the sunlight is AM1.5G. The sphere is far smaller than the wavelength, and a value for a range is a mean over photon energy. The dip is the lowest clear local minimum from 390 to 750 nm, and its place is only rough.", "r²SCAN puts the filled d bands of Au too high, so any transitions from them begin too low, in a true metal by some tenths of an eV.", "The lowest plasmon is taken as the first energy at which ε₁ rises through zero with an ε₂ under 2, or under 5 if that zero is sharp. The strongest peak of energy loss can lie far higher. Over 8 eV ε₁ often grazes zero, so the plasmon can be many eV wide, and another zero could have counted. Its energy hasn't been tested against measurement."], "structure": {"cell": {"a": 4.36, "c": 6.374}, "sites": [["Ti", "2g", 0, 0.5, 0.2384], ["Ni", "1a", 0, 0, 0], ["Pd", "1c", 0.5, 0.5, 0.5], ["Au", "1b", 0.5, 0.5, 0], ["Au", "1d", 0, 0, 0.5], ["Al", "2g", 0, 0.5, 0.7546]], "relaxed_in": "r²SCAN", "starting_structure": "a calculated one from the Open Quantum Materials Database"}, "values": {"unscreened_plasma_energy_of_free_electrons_eV": 4.32, "least_unscreened_plasma_energy_over_polarisations_eV": 4.19, "polarisation_of_plasmon_and_onset": "none, as they are those of the mean ε", "lowest_plasmon_eV": 14.06, "interband_onset_eV": null, "reflectance_percent": {"450 nm": 48, "550 nm": 42, "633 nm": 41, "650 nm": 41}, "permittivity_at_633_nm": {"ε1": 5.5, "ε2": 13}, "dip_in_reflectance": {"wavelength_nm": 650, "reflectance_percent": 41}, "interband_ε2": {"0.5 eV": 30, "0.75 eV": 38, "1 eV": 31, "1.25 eV": 19, "1.5 eV": 14, "2 eV": 13, "3 eV": 16, "5 eV": 11}, "colour_CIELAB": {"L*": 71, "a*": 2, "b*": -6, "C*": 6}, "sunlight_absorbed_by_an_opaque_piece_percent": 48, "daylight_through_a_10_nm_film_percent": 31, "width_of_hyperbolic_range_eV": 0.0, "absorption_of_a_small_sphere_in_water_um2_per_um3": {"400 to 700 nm": 13, "700 to 1350 nm": 7.8}, "mean_interband_ε2_from_800_to_2500_nm": 27}, "ground_state": {"method": "r²SCAN", "program": "dft", "energy_above_hull_meV_per_atom": 95, "magnetic_order": "none"}, "notes_on_the_results": {"notes": ["The free electrons' plasma energy is 4.32 eV (4.4 across c and 4.2 along c). The mean ε₁ first rises through zero at 1.54 eV, but with an ε₂ of 14 that is too damped to count as a plasmon. The lowest zero that is sharp, or has little loss, is the plasmon at 14.06 eV.", "Up to 8 eV, the mean ε₂ of the transitions between bands has local peaks of 38 at 0.8 eV, 18 at 2.7 eV and 9.0 at 6.4 eV. It is already over 1 at 0.3 eV, the lowest energy that is looked at, so no onset is given. A clear window, in which it stays under 1 just above the plasmon, is looked for only where the plasmon lies under 5 eV.", "At 633 nm, depending on the polarisation, it reflects 43% across c and 38% along c, a contrast of 4 points by the unrounded values.", "The absorption of a small sphere of it in water has no strong, clear peak between 0.5 and 5 eV, but rises to 47 μm² per μm³ by 5 eV. The sphere's plasmon needs ε₁ near −3.5 and a small ε₂.", "From 3.52 eV to 4.05 eV, ε₁ is negative for one polarisation and positive for another, and that is the widest of several such stretches. But to count as hyperbolic it has to be larger in size than ε₂ in both, and no such range is 0.05 eV wide. Within that stretch it comes nearest at 3.62 eV, where ε is 0.44 + 12i across c and −0.41 + 12i along c."]}, "run_times": {"this_property": ["r²SCAN single point with independent-particle optics (8 atoms, 490 k-points, 245-point k-mesh for the optics, 112 bands, k·p interpolation between the k-points): 59 s on 4 vCPUs (AMD EPYC)."]}}